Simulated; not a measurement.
{"reaction": "BMe2(OiPr) → BMe(OiPr) + Me", "what": "Loss of Me from isopropoxydimethylborane as a radical, in the gas", "ligands": {"Me": "methyl", "OiPr": "isopropoxo"}, "about": "Each species is calculated as one uncharged molecule in vacuum, in its lowest form found, whatever its form in a real solid, liquid or vapour. Molecules are chosen to fill series, and some have never been made.", "series": ["Loss of Me from MMe2(OiPr) as a radical, in the gas", "Loss of X from B(OiPr)X2 as a radical, in the gas", "Loss of Me from BMe2Z as a radical, in the gas"], "method": {"program": "The DFT code, in Gaussian basis sets, with all electrons and scalar relativity (X2C).", "structures": "Shapes, conformers and spins were searched with the learned potential OrbMol-v2. The lowest few of each spin were then relaxed in PBE0-D3(BJ), which also gave the harmonic vibrations. That used x2c-TZVPPall on C and H, and the energies' basis on other atoms.", "energies": "Single points on those structures, each with a search for lower electronic states, in x2c-TZVPPall (quadruple zeta from K on) with added diffuse functions, and with no counterpoise correction. Open shells are unrestricted, and so is a singlet where that lowers it. Each species has the spin that is lowest in ωB97M-V, which is the main method. ωB97M(2) is a double hybrid.", "CCSD(T)": "On restricted Hartree–Fock orbitals, in x2c-TZVPPall, plus MP2's change on going to x2c-QZVPPall with added diffuse functions. Hf to Hg instead have cc-pwCVTZ-PP and cc-pwCVQZ-PP, with core potentials. The valence is correlated, with any shells just under it, and the rest is frozen. It isn't extrapolated to a complete basis.", "thermal_terms": "An ideal gas at 1 bar, of rigid rotors with PBE0-D3(BJ)'s unscaled harmonic vibrations. The entropy of modes under about 100 cm⁻¹ is damped by Grimme's formula. Only one conformer counts, so entropies and free energies of floppy molecules are rough. All the methods share these terms, and the spin–orbit shift.", "charges_and_bond_orders": "Intrinsic charges and spin populations come from the DFT code's own form of intrinsic atomic orbitals, and bond orders are Wiberg–Mayer indices in similar orbitals.", "spin_orbit_coupling": "Only degenerate radicals' first-order lowering is counted, from their PBE0 orbitals, or for a free atom from the DFT code's built-in PBE atom."}, "check_against_measurements": "This reaction counts as unchecked, as the check had too few cases like it. On 36 measured main-group bond enthalpies (nearly all to H, halogens or alkyls, and none of them to Ga or In), ωB97M-V is off by a mean of 10 kJ/mol (3.1%), and passes the marks that were set beforehand.", "check_of_the_search": "Of 139 random reactions that were searched again, with 2.5 times the effort and other random starts, 0 of 263 species and 2 of 32 saddles came out over 4 kJ/mol lower. The largest fall in a barrier was 41 kJ/mol (13%). The reaction enthalpies moved by a mean of 0.1 kJ/mol (0.04%). That leaves out 1 whose repeat hadn't ended.", "products_less_reactants": {"enthalpy_at_298_K_kJ_per_mol": {"ωB97M-V": 434.7, "PBE0-D3(BJ)": 414.7, "r²SCAN-D4": 394.3, "ωB97M(2)": 431.3, "CCSD(T)": 423.4}, "agreement": "The 5 values agree on its sign. They span 40 kJ/mol, or 9% of ωB97M-V's.", "its_parts_kJ_per_mol": {"ωB97M-V electronic energy": 452.5, "spin–orbit shift": 0.0, "PBE0-D3(BJ) zero-point energy": -24.0, "heating to 298 K": 6.3}, "PBE0-D3(BJ)_entropy_at_298_K_J_per_mol_K": 165, "ωB97M-V_Gibbs_energy_at_1_bar_kJ_per_mol": {"298 K": 386, "500 K": 352, "700 K": 318}, "D3(BJ)_dispersion's_part_of_PBE0's_value_kJ_per_mol": 7.7}, "the_broken_bond_in_PBE0-D3(BJ)": {"ligand": "Me", "distances_Å": {"B–C": 1.579}, "bond_order": 0.99, "relaxed_force_constant_N_per_m": 353, "ligand's_intrinsic_charge_e": -0.17, "ligand's_Bader_charge_e": -0.67, "electronic_energy_to_part_the_unrelaxed_fragments_kJ_per_mol": 479, "their_relaxation_afterwards_kJ_per_mol": {"the rest": -7, "the ligand": -40}}, "ceilings_on_the_rate": {"method": "A rough ceiling, as no path was searched: the equilibrium constant, times the rate at which the two products would rejoin if every collision of hard spheres 5 Å across did so, and at most kT/h. A barrier to rejoining, a change of spin or the need to line up makes the real rate lower, perhaps by powers of ten. It's the forward rate alone, in the high-pressure limit, so a small molecule at a reactor's pressure can be far slower, and a surface far faster. The rates aren't checked against measurements, and an error of 10 kJ/mol changes one 8-fold at 300 °C. The methods share their entropies, whose error can be tenfold too, and isn't in the spread.", "200 °C": {"log10_of_the_rate_per_s": {"ωB97M-V": -29.3, "PBE0-D3(BJ)": -27.1, "r²SCAN-D4": -24.8, "ωB97M(2)": -28.9, "CCSD(T)": -28.0}, "spread_across_methods_in_powers_of_ten": 4.5, "in_ωB97M-V": {"set_by": "the products' parting", "ΔH_kJ_per_mol": 436, "log10_of_the_prefactor_of_exp(−ΔH/RT)_per_s": 18.8}}, "300 °C": {"log10_of_the_rate_per_s": {"ωB97M-V": -20.9, "PBE0-D3(BJ)": -19.1, "r²SCAN-D4": -17.3, "ωB97M(2)": -20.6, "CCSD(T)": -19.9}, "spread_across_methods_in_powers_of_ten": 3.7, "in_ωB97M-V": {"set_by": "the products' parting", "ΔH_kJ_per_mol": 436, "log10_of_the_prefactor_of_exp(−ΔH/RT)_per_s": 18.8}}, "400 °C": {"log10_of_the_rate_per_s": {"ωB97M-V": -15.1, "PBE0-D3(BJ)": -13.5, "r²SCAN-D4": -11.9, "ωB97M(2)": -14.8, "CCSD(T)": -14.2}, "spread_across_methods_in_powers_of_ten": 3.1, "in_ωB97M-V": {"set_by": "the products' parting", "ΔH_kJ_per_mol": 435, "log10_of_the_prefactor_of_exp(−ΔH/RT)_per_s": 18.7}}}, "species": [{"species": "BMe2(OiPr)", "name": "isopropoxydimethylborane", "formula": "C5H13BO", "spin": "singlet", "starts_relaxed": {"by the learned potential": 32, "by DFT, until clearly higher": 1}, "in_PBE0-D3(BJ)": {"bonds_to_the_centre": [{"ligand": "Me", "count": 2, "distances_Å": {"B–C": 1.57}, "bond_order": 1.0, "relaxed_force_constant_N_per_m": 372, "ligand's_intrinsic_charge_e": -0.15}, {"ligand": "OiPr", "count": 1, "distances_Å": {"B–O": 1.358}, "bond_order": 1.22, "relaxed_force_constant_N_per_m": 623, "ligand's_intrinsic_charge_e": -0.16}], "angles_degrees": {"C–B–C": [122], "C–B–O": [116, 122]}, "centre's_charge_e": {"intrinsic": 0.47, "Bader": 2.12}, "dipole_moment_D": 1.38, "highest_filled_level_eV": -7.98, "orbital_gap_eV": 7.76, "zero_point_energy_kJ_per_mol": 463.7, "entropy_at_298_K_J_per_mol_K": 402, "strongest_harmonic_infrared_bands_[cm⁻¹,km/mol]": [[1339, 156], [1375, 210], [1390, 216], [1470, 68], [3133, 81]], "atoms_Å": "B 0.000 0.000 0.000; C 1.135 -0.437 0.993; H 1.101 0.161 1.909; H 0.970 -1.472 1.315; H 2.134 -0.366 0.563; C -1.512 0.070 0.451; H -1.842 1.114 0.507; H -2.191 -0.427 -0.247; H -1.666 -0.365 1.439; C 0.178 1.835 -3.074; C -0.493 0.726 -2.294; C -0.818 -0.472 -3.160; O 0.396 0.324 -1.258; H -0.472 2.187 -3.877; H 0.410 2.678 -2.422; H 1.111 1.476 -3.513; H -1.416 1.111 -1.849; H 0.097 -0.882 -3.592; H -1.489 -0.189 -3.974; H -1.302 -1.256 -2.575"}}, {"species": "BMe(OiPr)", "name": "isopropoxo(methyl)boron", "formula": "C4H10BO", "spin": "doublet", "⟨S²⟩_in_ωB97M-V": 0.752, "starts_relaxed": {"by the learned potential": 32, "by DFT, until clearly higher": 2}, "in_PBE0-D3(BJ)": {"bonds_to_the_centre": [{"ligand": "Me", "count": 1, "distances_Å": {"B–C": 1.558}, "bond_order": 1.06, "relaxed_force_constant_N_per_m": 369, "ligand's_intrinsic_charge_e": -0.14}, {"ligand": "OiPr", "count": 1, "distances_Å": {"B–O": 1.329}, "bond_order": 1.33, "relaxed_force_constant_N_per_m": 699, "ligand's_intrinsic_charge_e": -0.13}], "angles_degrees": {"C–B–O": [124]}, "centre's_charge_e": {"intrinsic": 0.27, "Bader": 1.47}, "centre's_intrinsic_spin_population": 0.89, "dipole_moment_D": 1.2, "highest_filled_level_eV": -4.99, "orbital_gap_eV": 4.11, "zero_point_energy_kJ_per_mol": 361.5, "entropy_at_298_K_J_per_mol_K": 372, "strongest_harmonic_infrared_bands_[cm⁻¹,km/mol]": [[1148, 83], [1362, 93], [1408, 101], [1420, 177], [1471, 147]], "atoms_Å": "B 0.000 0.000 0.000; C 0.346 1.226 0.897; H -0.549 1.736 1.266; H 0.950 0.908 1.751; H 0.959 1.941 0.343; C -2.320 -1.048 -2.303; C -1.534 -1.534 -1.107; C -2.291 -2.540 -0.271; O -1.237 -0.399 -0.278; H -2.566 -1.885 -2.958; H -1.742 -0.320 -2.874; H -3.250 -0.576 -1.980; H -0.583 -1.964 -1.436; H -3.221 -2.103 0.100; H -2.536 -3.419 -0.869; H -1.694 -2.860 0.584"}}, {"species": "Me", "name": "methyl radical", "formula": "CH3", "smiles": "[CH3]", "spin": "doublet", "⟨S²⟩_in_ωB97M-V": 0.753}], "run_times": ["search over shapes, conformers and spins, with the learned potential OrbMol-v2, 3 runs (4 to 20 atoms): 14 to 55 s each on 4 vCPUs (AMD EPYC).", "PBE0-D3(BJ) relaxations and vibrations, in the DFT code (20 atoms): 66 s on 8 vCPUs (AMD EPYC).", "single points in four functionals, with PBE0's charges and bond orders, in the DFT code (20 atoms): 86 s on 8 vCPUs (AMD EPYC).", "PBE0-D3(BJ) relaxations and vibrations, in the DFT code, 2 runs (4 to 16 atoms): 14 to 139 s each on 4 vCPUs (AMD EPYC, Intel Xeon).", "single points in four functionals, with PBE0's charges and bond orders, in the DFT code, 2 runs (4 to 16 atoms): 15 to 110 s each on 4 vCPUs (AMD EPYC).", "CCSD(T) in a triple-zeta basis, and MP2 in a quadruple-zeta one, in the DFT code, 2 runs (16 to 20 atoms): 299 to 369 s each on 16 vCPUs (AMD EPYC).", "CCSD(T) in a triple-zeta basis, and MP2 in a quadruple-zeta one, in the DFT code (4 atoms): 4 s on 4 vCPUs (AMD EPYC).", "PBE0-D3(BJ) single points of the two unrelaxed fragments, in the DFT code (16 atoms): 6 s on 4 vCPUs (AMD EPYC)."]}